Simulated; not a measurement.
{"material": "amorphous SiO₂/largely crystalline HfO₂ with an oxide layer of 50% Be and 50% P, at 3.6×10¹⁴ cations/cm²", "family": "thinner and thicker dipole layers between amorphous silica and largely crystalline hafnia", "design": {"dopant": "P", "codopant": "Be", "share": 50, "cations": 4}, "added_cations_1e14_per_cm2": {"Be": 1.81, "P": 1.81}, "method": "Learned potentials made this structure. NEP89 quenched the two films, and PET-MAD relaxed them, and then, with every mass set to 25 u, melted the middle of the stack at 5000 K, held it at 3200 K for 4.5 ps, cooled it to 1400 K in 9 ps and then to 100 K, and relaxed it. r²SCAN at 500 eV (PAW, Γ point, dipole correction) then relaxed it for up to 12 steps, towards 0.12 eV/Å. Atoms tagged 0 stayed where the potentials put them, and those tagged 2 moved as one body. The undoped stacks' and crystalline oxides' values were calculated beforehand in the DFT code, with the same PAW files. A threshold shift is the vacuum step of a blank, which is the same stack with a layer of HfO₂, less this stack's. In trials with P alone, at eight cations a cell, no chain of bonds joined the silica to the hafnia in 3 of 16 cells. The shift of such a cell is that of two separate faces with the oxide between them, and not of a bonded gate stack. The blank's layer has as many cations as this one. What HSE06 adds to the blank is taken from a blank with eight. No cell was tested for whether bonds still join the silica to the hafnia.", "check_against_measurements": "At this dose the method failed its check. With La, Al and Y, mean shifts from the blank were 0.165 V off, where predicting no shift gives 0.166, though the three came out in the measured order. From the stack with no layer, which wasn't the check's zero, they were 0.05 V off. The measured values were interpolated or scaled from other doses, and the other elements and quantities are unchecked at this one. No measured shift was compared for Be. No measured shift was compared for P.", "limits": "There is no silicon channel, gate metal or fixed charge, and the layer was put at the interface by hand. The potentials have no explicit long-range electrostatics. PET-MAD's energies favour large dipoles more than r²SCAN's do, so it probably exaggerates differences between layers. The slab's free faces can set its gap. The melt's height is fixed by an assumed volume for each oxide, which the added thickness mostly repeats.", "note": "This is one small glass. Its step scatters from glass to glass by 0.6 to 1.2 V, depending on the layer, so only the mean of many is a prediction. A state's shares are as the DFT code divides it among the atoms, and another division would give other shares.", "zero_of_the_shifts": "The blank only adds HfO₂ to HfO₂, which should shift nothing, yet its vacuum step lies 0.21 ± 0.05 V from that of the stack with no layer, for an unknown cause. So the zero of these shifts is unsure by about that much, and those from the blank were mostly more negative than the measured ones. This layer's mean shift is negative from the blank and positive from the stack with no layer, so the calculation doesn't show which way it moves a threshold.", "threshold_shift_of_all_cells_V": {"mean": -0.17, "standard_error": 0.089, "cells": 127, "mean_from_the_stack_with_no_layer": 0.041}, "r2SCAN": {"vacuum_step_hafnia_less_silica_eV": 0.923, "slab_gap_eV": 2.801, "highest_filled_state_shares": {"Si": 0.0, "O": 0.96, "Hf": 0.04, "Be": 0.0, "P": 0.0}, "lowest_empty_state_shares": {"Si": 0.43, "O": 0.57, "Hf": 0.0, "Be": 0.0, "P": 0.0}, "threshold_shift_V": -2.364, "largest_force_left_eV_per_angstrom": 0.084, "dopants": {"Be": {"effective_coordination_number": 3.23, "oxygen_bond_angstrom": 1.566, "share_of_its_oxygens_on_Si": 0.57, "share_of_its_oxygens_on_Hf": 0.43}, "P": {"effective_coordination_number": 3.93, "oxygen_bond_angstrom": 1.53, "share_of_its_oxygens_on_Si": 0.25, "share_of_its_oxygens_on_Hf": 0.5}}, "Si_O_Si_bridges": 42, "oxygens_on_one_Si": 11, "O_O_bonds": 0}, "structure_from_the_learned_potentials": {"cell_angstrom": [10.5, 10.5, 28.0], "elements": "Si Si Si O O Si O Si O O O O O Si O Si O Si O O O Si O O Si O O O O O Si Si Si O Si Si O Si O O O O Si O Si O O O O O Si Si O O O Si Si O O O Si O O Si O O O O O O O O O O Hf O Hf Hf Hf O O Hf O O O O O O Hf Hf O Hf Hf O O Hf Hf O O Hf Hf Hf O O O Hf O Hf O Hf Hf O O O O O Hf O O Hf O O O O O O O O O O Hf O O O O O Hf O O Hf O O O Hf O O Be P O O P Be O O O", "tags": "01111111100001010101110111110010001100111110011111000000000100001001011121112222112112211221212212122121211122121112112211112121121122212122222111111111111", "positions_angstrom": [[6.223, 4.49, 6.658], [7.194, 4.333, 9.552], [8.829, 1.966, 10.217], [0.311, 3.708, 12.876], [5.151, 7.624, 16.598], [0.794, 3.054, 11.499], [0.759, 4.136, 10.181], [4.068, 4.931, 13.631], [2.246, 2.332, 11.571], [4.187, 0.811, 6.007], [7.568, 8.087, 6.109], [6.368, 3.982, 8.185], [7.666, 4.291, 5.91], [3.98, 7.336, 11.525], [9.73, 7.758, 7.59], [3.07, 0.936, 11.528], [4.166, 2.169, 8.201], [4.692, 6.048, 16.402], [9.373, 4.705, 7.844], [7.905, 3.566, 13.104], [3.792, 0.547, 12.947], [0.228, 7.249, 12.574], [4.89, 8.663, 6.462], [2.663, 4.324, 13.971], [7.739, 7.104, 12.574], [7.496, 5.89, 9.674], [7.336, 7.977, 11.222], [7.663, 0.93, 10.704], [3.679, 10.112, 8.301], [10.27, 10.38, 7.318], [7.617, 0.307, 9.132], [9.988, 9.17, 8.331], [6.169, 7.696, 6.918], [6.127, 0.39, 8.482], [6.59, 7.205, 9.99], [6.6, 4.222, 12.462], [9.416, 6.224, 5.56], [9.2, 7.764, 6.055], [10.219, 1.891, 10.998], [5.144, 3.845, 13.031], [3.911, 6.166, 12.572], [6.037, 5.47, 17.239], [1.534, 8.866, 10.482], [8.571, 9.499, 9.008], [10.389, 3.931, 8.857], [5.085, 6.899, 10.433], [8.635, 1.501, 8.635], [8.762, 3.608, 9.825], [0.285, 8.345, 11.358], [7.764, 7.954, 13.971], [9.216, 4.729, 6.214], [3.746, 9.859, 6.68], [6.428, 7.874, 8.541], [5.076, 3.48, 6.052], [2.205, 9.547, 6.14], [0.645, 10.102, 5.984], [0.906, 2.618, 6.315], [0.977, 9.071, 8.952], [0.717, 1.18, 5.512], [6.475, 3.768, 10.858], [3.995, 2.358, 6.581], [5.842, 6.102, 6.619], [2.51, 2.918, 6.189], [4.596, 0.791, 8.964], [4.346, 0.981, 10.519], [0.59, 2.769, 7.935], [10.373, 3.712, 5.638], [2.048, 10.29, 11.058], [10.183, 8.895, 5.289], [4.847, 5.538, 14.91], [4.424, 8.72, 12.324], [6.733, 5.849, 12.544], [9.7, 4.678, 20.889], [4.006, 9.382, 14.752], [8.016, 4.816, 17.358], [9.409, 1.805, 14.657], [0.95, 0.543, 21.182], [6.199, 8.452, 22.279], [2.695, 3.205, 22.281], [6.199, 9.925, 20.889], [4.413, 6.146, 19.157], [9.621, 2.135, 18.498], [6.199, 1.953, 20.696], [0.839, 0.727, 18.969], [2.644, 0.434, 17.123], [4.447, 1.908, 22.654], [0.949, 1.913, 22.654], [4.473, 1.345, 19.029], [6.438, 1.52, 18.365], [9.699, 3.207, 22.281], [2.7, 9.928, 20.895], [9.458, 7.574, 18.601], [6.196, 3.204, 22.28], [9.781, 3.572, 16.754], [0.949, 7.161, 22.654], [9.702, 8.456, 22.283], [4.21, 9.554, 16.851], [2.7, 1.956, 20.696], [5.779, 0.178, 17.072], [4.449, 0.541, 21.18], [4.447, 5.79, 21.174], [9.39, 3.821, 14.465], [6.202, 7.202, 20.692], [4.424, 8.701, 18.732], [7.945, 1.909, 22.652], [0.92, 9.748, 17.413], [3.14, 5.901, 16.94], [2.58, 1.933, 18.511], [7.95, 7.158, 22.648], [0.948, 5.795, 21.178], [9.569, 7.006, 15.309], [0.945, 4.355, 22.707], [9.969, 8.461, 16.674], [0.789, 3.25, 18.772], [2.674, 3.314, 17.139], [4.448, 4.35, 22.702], [1.191, 4.596, 17.27], [0.356, 5.301, 14.965], [9.705, 1.958, 20.697], [2.7, 8.454, 22.281], [9.673, 6.085, 17.238], [0.186, 7.987, 14.012], [2.385, 8.444, 16.954], [8.065, 0.694, 19.081], [7.947, 4.351, 22.703], [7.925, 6.0, 19.044], [9.702, 9.928, 20.894], [7.721, 8.439, 18.384], [7.661, 1.844, 16.462], [6.198, 4.675, 20.889], [2.746, 7.252, 18.589], [1.31, 6.118, 12.506], [4.45, 7.156, 22.648], [2.698, 7.205, 20.694], [9.71, 7.207, 20.695], [9.841, 0.727, 16.853], [7.948, 5.79, 21.176], [1.222, 5.879, 18.883], [2.696, 4.678, 20.892], [7.949, 0.54, 21.181], [4.451, 9.598, 22.706], [7.948, 9.6, 22.706], [0.951, 9.604, 22.711], [6.046, 7.356, 18.587], [7.801, 3.221, 18.561], [8.231, 10.181, 15.197], [7.319, 9.436, 14.242], [4.609, 9.794, 13.445], [8.229, 5.3, 15.294], [2.725, 7.784, 10.604], [8.719, 0.994, 15.761], [1.349, 5.018, 13.605], [6.088, 10.096, 13.554], [9.24, 6.505, 12.474], [0.79, 8.529, 18.953]]}, "structure_after_r2SCAN": {"cell_angstrom": [10.5, 10.5, 28.0], "elements": "Si Si Si O O Si O Si O O O O O Si O Si O Si O O O Si O O Si O O O O O Si Si Si O Si Si O Si O O O O Si O Si O O O O O Si Si O O O Si Si O O O Si O O Si O O O O O O O O O O Hf O Hf Hf Hf O O Hf O O O O O O Hf Hf O Hf Hf O O Hf Hf O O Hf Hf Hf O O O Hf O Hf O Hf Hf O O O O O Hf O O Hf O O O O O O O O O O Hf O O O O O Hf O O Hf O O O Hf O O Be P O O P Be O O O", "tags": "01111111100001010101110111110010001100111110011111000000000100001001011121112222112112211221212212122121211122121112112211112121121122212122222111111111111", "positions_angstrom": [[6.223, 4.49, 6.658], [7.13, 4.312, 9.578], [8.775, 1.973, 10.237], [0.196, 3.627, 12.832], [4.762, 7.565, 16.517], [0.76, 2.997, 11.486], [0.745, 4.112, 10.184], [3.884, 4.789, 13.464], [2.196, 2.242, 11.54], [4.187, 0.811, 6.007], [7.568, 8.087, 6.109], [6.368, 3.982, 8.185], [7.666, 4.291, 5.91], [3.787, 7.122, 11.402], [9.73, 7.758, 7.59], [3.012, 0.844, 11.5], [4.166, 2.169, 8.201], [4.303, 6.018, 16.188], [9.373, 4.705, 7.844], [7.817, 3.416, 12.92], [3.667, 0.374, 12.906], [0.104, 7.189, 12.572], [4.89, 8.663, 6.462], [2.51, 4.146, 13.858], [7.611, 6.974, 12.533], [7.422, 5.868, 9.69], [7.231, 7.933, 11.239], [7.633, 0.906, 10.707], [3.679, 10.112, 8.301], [10.27, 10.38, 7.318], [7.611, 0.304, 9.14], [9.988, 9.17, 8.331], [6.169, 7.696, 6.918], [6.127, 0.39, 8.482], [6.514, 7.186, 9.985], [6.474, 4.097, 12.416], [9.416, 6.224, 5.56], [9.2, 7.764, 6.055], [10.2, 1.852, 10.931], [5.076, 3.706, 13.111], [3.751, 5.718, 12.12], [5.642, 5.328, 16.937], [1.466, 8.772, 10.475], [8.571, 9.499, 9.008], [10.389, 3.931, 8.857], [4.983, 6.954, 10.33], [8.599, 1.516, 8.642], [8.702, 3.612, 9.85], [0.207, 8.282, 11.35], [7.584, 7.76, 13.957], [9.216, 4.729, 6.214], [3.746, 9.859, 6.68], [6.428, 7.874, 8.541], [5.076, 3.48, 6.052], [2.205, 9.547, 6.14], [0.645, 10.102, 5.984], [0.906, 2.618, 6.315], [0.977, 9.071, 8.952], [0.717, 1.18, 5.512], [6.313, 3.699, 10.797], [3.995, 2.358, 6.581], [5.842, 6.102, 6.619], [2.51, 2.918, 6.189], [4.596, 0.791, 8.964], [4.308, 0.943, 10.515], [0.59, 2.769, 7.935], [10.373, 3.712, 5.638], [2.026, 10.181, 11.017], [10.183, 8.895, 5.289], [4.468, 5.761, 14.615], [4.018, 8.414, 12.404], [6.602, 5.73, 12.443], [9.268, 4.536, 20.714], [3.634, 9.259, 14.741], [7.6, 4.693, 17.152], [9.166, 1.648, 14.496], [0.518, 0.401, 21.007], [5.767, 8.31, 22.104], [2.263, 3.063, 22.106], [5.767, 9.784, 20.715], [4.023, 5.995, 18.96], [9.223, 2.007, 18.357], [5.767, 1.811, 20.522], [0.421, 0.602, 18.818], [2.201, 0.345, 16.951], [4.015, 1.766, 22.479], [0.517, 1.772, 22.479], [4.05, 1.144, 18.814], [6.034, 1.406, 18.175], [9.267, 3.065, 22.107], [2.268, 9.786, 20.721], [9.037, 7.453, 18.461], [5.764, 3.062, 22.106], [9.41, 3.442, 16.571], [0.517, 7.02, 22.48], [9.27, 8.314, 22.108], [3.808, 9.523, 16.841], [2.268, 1.814, 20.521], [5.458, 0.054, 16.872], [4.017, 0.4, 21.006], [4.015, 5.648, 21.0], [9.206, 3.673, 14.406], [5.77, 7.06, 20.517], [4.019, 8.594, 18.648], [7.513, 1.767, 22.478], [0.516, 9.618, 17.285], [2.763, 5.806, 16.717], [2.157, 1.814, 18.357], [7.518, 7.017, 22.473], [0.516, 5.653, 21.004], [9.304, 6.878, 15.211], [0.513, 4.214, 22.533], [9.557, 8.343, 16.549], [0.381, 3.122, 18.603], [2.322, 3.213, 17.012], [4.016, 4.208, 22.528], [0.835, 4.478, 17.113], [0.172, 5.158, 14.931], [9.273, 1.816, 20.523], [2.268, 8.312, 22.106], [9.264, 5.953, 17.105], [-0.019, 7.92, 13.997], [2.004, 8.341, 16.84], [7.646, 0.589, 18.894], [7.515, 4.209, 22.529], [7.468, 5.867, 18.843], [9.27, 9.786, 20.72], [7.316, 8.338, 18.273], [7.317, 1.751, 16.217], [5.766, 4.533, 20.714], [2.363, 7.118, 18.431], [1.208, 6.077, 12.56], [4.019, 7.015, 22.473], [2.266, 7.063, 20.52], [9.278, 7.066, 20.52], [9.472, 0.617, 16.721], [7.516, 5.648, 21.002], [0.836, 5.754, 18.7], [2.264, 4.536, 20.718], [7.517, 0.398, 21.006], [4.019, 9.456, 22.531], [7.516, 9.458, 22.532], [0.519, 9.462, 22.536], [5.658, 7.231, 18.449], [7.39, 3.106, 18.344], [7.951, 10.06, 15.041], [7.05, 9.21, 14.222], [4.31, 9.543, 13.45], [7.98, 5.158, 15.08], [2.563, 7.598, 10.459], [8.401, 0.886, 15.587], [1.194, 4.901, 13.597], [5.801, 9.728, 13.505], [9.127, 6.423, 12.402], [0.37, 8.403, 18.816]]}, "run_times": ["melt and quench of 2 cells with the learned potential PET-MAD, 64 runs (155 atoms): 3,953 to 5,178 s each on 4 vCPUs (AMD EPYC).", "r²SCAN relaxation, 128 runs (155 atoms): 99 to 904 s each on 16 vCPUs (AMD EPYC, Intel Xeon).", "HSE06 single point, 3 runs (155 atoms): 358 to 512 s each on 16 vCPUs (AMD EPYC)."]}